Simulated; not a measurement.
{"formula": "Al6C3N2", "space_group": "R-3m", "property": "effective masses", "method": {"name": "HSE06 with spin–orbit coupling and without phonons, as the bare bands' conductivity masses, averaged over each edge's carriers at 300 K", "program": "dft"}, "notes": ["Coordinates of k are in the reciprocal axes of the conventional cell."], "caution": "Some of these results are doubtful; see the notes after them.", "structure": {"cell": {"a": 3.256, "c": 40.255}, "sites": [["Al", "6c", 0, 0, 0.0873], ["Al", "6c", 0, 0, 0.1893], ["Al", "6c", 0, 0, 0.3087], ["C", "3a", 0, 0, 0], ["C", "6c", 0, 0, 0.1349], ["N", "6c", 0, 0, 0.2637]], "relaxed_in": "r²SCAN", "starting_structure": "a measured one from the Crystallography Open Database"}, "values": {"electron_mass_mₑ": 0.44, "electron_mass_in_the_lightest_direction_mₑ": 0.29, "electron_mass_in_the_heaviest_direction_mₑ": "over 50", "electron_density_of_states_mass_mₑ": 2.0, "effective_density_of_conduction_states_at_300_K_per_cm3": 7.1e+19, "hole_mass_mₑ": 2.0, "hole_mass_in_the_lightest_direction_mₑ": 1.3, "hole_mass_in_the_heaviest_direction_mₑ": "over 50", "hole_density_of_states_mass_mₑ": 3.9, "effective_density_of_valence_states_at_300_K_per_cm3": 1.9e+20}, "ground_state": {"method": "r²SCAN", "program": "dft", "energy_above_hull_meV_per_atom": 101, "magnetic_order": "none"}, "notes_on_the_results": {"notes": ["Electrons at 300 K, from the DFT code's levels in HSE06, with spin–orbit coupling. The sums are on a k-mesh of 43,200 points, which is filled where there are carriers. HSE06's levels were found at 341 distinct points, and give a gap of 0.40 eV. The electrons lie in valleys at the zone-boundary point k = (0.5, 0, 0.5).", "Over all their valleys, the conductivity mass is 0.29 mₑ in the ab plane and 110 along c, with a harmonic mean of 0.44. The density-of-states mass is 2.01 mₑ, and so the complexity factor is 9.9, which is that mass over the conductivity mass's harmonic mean in all three directions, both unrounded, to the power 3/2. Among the calculated states within 0.1 eV of the edge, the next band lies at least 1.92 eV higher at the same wavevector.", "A mass over 50 mₑ is only rough.", "Holes at 300 K, from the DFT code's levels in HSE06, with spin–orbit coupling. The sums are on a k-mesh of 23,232 points, which is filled where there are carriers. HSE06's levels were found at 295 distinct points, and give a gap of 0.40 eV. The holes lie in one valley at Γ.", "Over all their valleys, the conductivity mass is 1.32 mₑ in the ab plane and over 1000 along c, with a harmonic mean of 1.98. The density-of-states mass is 3.86 mₑ, and so the complexity factor is 2.7, which is that mass over the conductivity mass's harmonic mean in all three directions, both unrounded, to the power 3/2. Somewhere among the calculated states within 0.1 eV of the edge, the band meets the next.", "The remaining notes are on the crystal's structure and ground state.", "The ground state's bands, in r²SCAN, touch or overlap only slightly, and that functional can close a real gap."], "on_the_method": {"known_error": "We have no test on so narrow a gap, and in our tests on 15 crystals without moments and with gaps over 1 eV, HSE06's electron masses were typically 10% from the measured ones, while holes' are less sure."}}, "run_times": {"this_property": ["HSE06 single point (11 atoms, 128 k-points): 16 s on 16 vCPUs (Intel Xeon).", "r²SCAN single point with band energies, 2 runs (11 atoms, 64 k-points, bands at 99 k-points): 4 to 5 s each on 4 vCPUs (AMD EPYC).", "HSE06+SOC single point with band energies, 20 runs (11 atoms, 64 k-points): from 48 s (bands at 2 k-points) to 18 min (bands at 48 k-points) on 16 vCPUs, summing to 3.3 h.", "Together these used 52 vCPU-hours."]}}